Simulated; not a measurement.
{"step": "RuH2* + H* → RuH* + H2*", "face": "RuAl(100)", "about": "Part of a network of reactions for the thermal atomic layer deposition of RuAl on itself. The slab was cut from the crystal at rev-vdW-DF2's lattice (a = 2.993 Å), and is 8.8 Å thick, with its lowest 57% of atoms held and Al outermost. In rev-vdW-DF2 it had the lowest surface energy of 8 endings of 5 low-index faces that aren't polar, each in its smallest cell, at chemical potentials midway between those of the film's equilibria with its two neighbouring solids. In rev-vdW-DF2's tests of this slab with Cl, CO and an adatom, a finer k-mesh than the energies' moved an energy of adsorption by up to 0.02 eV (0.9%), a wider cell (where the site was the same) by 0.02 eV (0.9%), and more held layers by 0.02 eV (1.2%), where the percentages are of those energies' mean size.", "method": "Plane-wave PAW DFT in our DFT code. rev-vdW-DF2 made the structures and vibrations, from starts that learned potentials proposed, and r²SCAN+rVV10, optB88-vdW and RPBE are single points on those structures. optB88-vdW is close kin to rev-vdW-DF2, so their agreement shows little, and RPBE has no dispersion, so it binds large fragments too weakly. A star marks what is adsorbed. Each fragment is alone in its cell on a clean face, where a film that grows is crowded and rough. Energies are electronic, with no zero-point energy unless they say so. The slab is Al48Ru36, with its lowest 48 atoms held, in a cell of 1.07 nm² by 30 Å, with a dipole correction. Its k-mesh is 2×2 shifted for structures and 3×3 for energies, which are extrapolated from a Gaussian smearing of 0.2 eV. Each energy had a search for lower electronic states. rev-vdW-DF2's also tested for a magnet, and the other methods have spin only where it found one. Wavenumbers are with the slab held still, so by the reduced mass the stretch of a bond to one of its atoms is too low, by up to about half where that atom is much the lighter. Reactants and products are each at their lowest found, and apart, from runs that aren't among those timed here. For a metal complex that any cycle doses, a whole silane, H2, O2, O3 and N2O, that is only among the forms in which it lands from the gas. Atoms count as bonded within 1.22 times the sum of their covalent radii plus 0.1 Å, and hollows of different stacking aren't told apart.", "search": "The learned potential PET-MAD began 18 scans and 40 guesses with the bonds half made, and refined the lowest. Another learned potential climbed from 32 copies of the lowest tops. DFT tried 1 of the lowest paths, and a lower one may exist. Moves between sites and conformers are taken to be faster than the step. One calculator jumped between all these structures, which is the likely cause of any warning on its trajectory's energy.", "known_errors": ["Against 15 barriers of small molecules on Ru, Rh, Ir and NiAl, derived from measurements (three are those of functionals that match molecular beams, one of them RPBE), the mean absolute error was 0.41 eV (46% of the mean size) in rev-vdW-DF2, 0.50 (55%) in r²SCAN+rVV10, 0.35 (39%) in optB88-vdW and 0.16 (18%) in RPBE. On average rev-vdW-DF2 put the 7 from the gas 0.56 eV (77%) too low, the 5 splittings on the surface 0.29 eV (31%) too low and the 3 recombinations 0.28 eV (22%) too high. In rev-vdW-DF2, 29 differences between them of over 0.2 eV (0.87 on average) were 58% off, and 86% had the right sign. So rev-vdW-DF2 missed our pass mark (0.2 eV and 25%, with differences under 50% off and 85% right in sign). RPBE met it. Trends between faces are barely tested. No measured case had a halogen, a precursor or a large ligand, or was on Mo or a silicide.", "In all 26 whole reactions that were checked against tabulated enthalpies (of metal halides, carbonyls and RuO₄), all four methods put the way from the gaseous precursor to the film too far uphill, by a mean 1.6 to 1.9 eV a molecule (47% to 57% of the mean size). Their spread doesn't show this error, and how it's shared among the steps is unknown.", "A random 162 steps were searched again on PET-MAD alone, about three times as hard and from another seed. In rev-vdW-DF2 its top was over 0.1 eV lower (about 14% of a typical barrier) in 24, and that much higher in 11. Only 10 of the lower ones were converged saddles that lead to the products, and those were at most 0.5 eV lower.", "As a test of the program alone, VASP made r²SCAN+rVV10 single points on the same structures for 1099 steps of smaller fragments without spin. Its barriers differed from our DFT code's by a mean 0.004 eV (0.6% of their mean size), and by at most 0.03."], "outcome": "In DFT a rough band between a minimum of the reactants and one of the products showed no saddle above both, so the top is the highest minimum on it.", "top_above_the_reactants_eV": {"rev-vdW-DF2": 1.2, "r²SCAN+rVV10": 1.21, "optB88-vdW": 1.27, "RPBE": 1.11, "range": "0.16 eV, 13% of their mean size (0.07 eV without RPBE)"}, "reaction_energy_eV": {"rev-vdW-DF2": 1.15, "r²SCAN+rVV10": 1.17, "optB88-vdW": 1.21, "RPBE": 1.12, "range": "0.09 eV, 8% of their mean size (0.06 eV without RPBE)", "signs": "agree"}, "rates": {"about": "By transition-state theory, at kT/h over the highest in free energy of the top and the two sides, with no tunnelling, diffusion or count of equivalent paths. Where two fragments meet, a constant is per site, and is to be multiplied by both coverages. The adsorbate's atoms vibrate harmonically on a rigid slab, with imaginary modes and those under 50 cm⁻¹ raised to that, which understates the entropy of what is loosely bound.", "°C": [200, 300, 400], "forward": {"rev-vdW-DF2_zero_point_change_to_the_top_eV": -0.11, "rev-vdW-DF2_prefactor_over_the_top_at_300_°C_per_s": "8.5e+16", "log10_rate_constant_per_s": {"rev-vdW-DF2": [4.6, 6.9, 8.5], "r²SCAN+rVV10": [4.5, 6.8, 8.4], "optB88-vdW": [4.0, 6.4, 8.1], "RPBE": [5.0, 7.2, 8.8], "range": [1.0, 0.8, 0.7], "range_without_RPBE": [0.6, 0.5, 0.4]}}, "backward": "In every method its free energy only falls, so it's at the theory's ceiling of kT/h, about 1e13 per s."}, "in_rev-vdW-DF2": {"apart": {"RuH2*": "Ru to 4 Al and 1 Ru; H to 1 Al (×2)", "H*": "H to 1 Al", "RuH*": "Ru to 4 Al and 1 Ru", "H2*": "no bond to the slab"}, "along_the_path": {"before": {"eV_against_the_top_on_the_structures_mesh": -1.28, "parting_Ru1–H2_Å": 1.73, "forming_H2–H4_Å": 2.15, "bonded": "Ru to 4 Al and 1 Ru; H to 1 Al (×2)"}, "top": {"eV_against_the_top_on_the_structures_mesh": 0.0, "parting_Ru1–H2_Å": 5.75, "forming_H2–H4_Å": 0.75, "bonded": "Ru to 4 Al and 1 Ru"}, "after": {"eV_against_the_top_on_the_structures_mesh": 0.0, "parting_Ru1–H2_Å": 5.75, "forming_H2–H4_Å": 0.75, "bonded": "Ru to 4 Al and 1 Ru"}}, "at_the_top": {"bonds_to_the_slab_Å": {"Ru1–Al(s)": [2.46, 2.47, 2.52, 2.53], "Ru1–Ru(s)": [2.96]}, "own_bonds_Å": {"Ru1–H3": 1.64, "H2–H4": 0.75}, "bader_charge_e": -1.93, "bader_charges_e": {"Ru1": -1.61, "H2": -0.0, "H3": -0.32, "H4": -0.0}, "work_function_eV": {"clean": 3.36, "with_it": 3.69}, "d_band_centre_of_the_bonded_atoms_when_clean_eV": -1.24, "largest_move_of_a_slab_atom_Å": 0.18, "wavenumbers_cm-1": "123i 37 47 85 100 119 123 175 366 435 1790 4309", "structure_Å": "Ru1 0.00 0.00 1.53; H2 0.85 -0.50 7.19; H3 0.84 1.36 1.89; H4 0.15 -0.28 7.35; Ru(s) 0.09 0.11 -1.43; Al(s) -1.98 -0.20 0.09; Al(s) 0.60 -1.92 0.09; Al(s) 2.04 0.50 0.12; Al(s) -0.30 2.07 0.13"}}, "doubts": ["Some of these results are doubtful; see the notes after them."], "notes_on_the_results": {"doubts": ["The top has an imaginary mode, of 123i cm⁻¹, so a lower structure may lie near.", "The minimum just before the top, with the reactants side by side, lies 0.13 eV below them apart, so the barrier from there is that much higher."]}, "run_times": ["a search for a fragment's poses with the learned potential PET-MAD (87 atoms): 131 s on 16 vCPUs (AMD EPYC).", "a search for a step's saddles with the learned potential PET-MAD (88 atoms): 1,291 s on 16 vCPUs (Intel Xeon).", "rev-vdW-DF2 search for a saddle and its ends in our DFT code, with the learned potential PET-MAD choosing the steps (88 atoms): 1,845 s on 16 vCPUs (AMD EPYC).", "rev-vdW-DF2 relaxation of a slab in our DFT code (84 atoms): 28 s on 16 vCPUs (AMD EPYC).", "rev-vdW-DF2 single point on a slab in our DFT code, with a search for lower electronic states, 3 runs (84 to 88 atoms): 17 to 245 s each on 16 vCPUs (AMD EPYC).", "r²SCAN+rVV10 single point on a slab in our DFT code, with a search for lower electronic states, 2 runs (84 to 88 atoms): 123 to 178 s each on 16 vCPUs (AMD EPYC).", "optB88-vdW single point on a slab in our DFT code, with a search for lower electronic states, 2 runs (84 to 88 atoms): 52 to 69 s each on 16 vCPUs (AMD EPYC, Intel Xeon).", "RPBE single point on a slab in our DFT code, with a search for lower electronic states, 2 runs (84 to 88 atoms): 26 to 44 s each on 16 vCPUs (AMD EPYC).", "searches for saddles and their ends with a learned potential, and not DFT (88 atoms): 21 s on one shared H100.", "rev-vdW-DF2 force constants of an adsorbate by finite differences in our DFT code (88 atoms): 616 s on 16 vCPUs (Intel Xeon)."]}